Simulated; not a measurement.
{"property": "core-level binding energies and their shifts (XPS)", "surface": "α-cristobalite SiO₂(101) with 2.4 OSiMe₃ and 2.4 OH per nm²", "species": "HCOOH (formic acid), adsorbed whole. No atom of it is within bonding distance of the surface. It donates 1 hydrogen bond and accepts 1 hydrogen bond.", "structure_from": "r²SCAN+rVV10 in our DFT code relaxed it, after a search with a learned potential. It's the lowest structure found in which the adsorbate stays whole, but the search also met a lower product of a reaction. In that functional it lies at -0.78 eV from the clean slab and the free adsorbate.", "series": ["Core levels after adsorption of the carboxylic acids, RCOOH, on α-cristobalite SiO₂(101) with 2.4 OSiMe₃ and 2.4 OH per nm², changing the group R", "Core levels after adsorption of HCOOH on the metals, nitrides and oxides that meet in selective deposition, changing the surface", "Core levels after adsorption of HCOOH on α-cristobalite SiO₂(101), changing how the surface is ended"], "slab": "The slab was cut from the bulk crystal, with two sheets of tetrahedra. Its lowest layers are held at the bulk's places, and their cut bonds are capped with H. Its top was annealed with the learned potential PET-MAD-S 1.6, and r²SCAN+rVV10 then chose among several forms. SiMe₃ took the place of H in half of the silanols. Here its cell has 66 O, 36 Si, 50 H and 13 C in all, on 1.63 nm², which makes 0.61 of the added species per nm². The groups are crowded, and this is one of several ways to place them.", "definition": "A binding energy is the energy that takes one electron out of that atom's core shell, with the other electrons relaxed and the nuclei held, as in the main line of an X-ray photoelectron spectrum (XPS). It counts from the clean face's vacuum level, with the substrate's own lines held where they are on the clean face, as spectra are aligned in practice. A measured spectrum counts from the sample's Fermi level, and so lies several eV lower, so it's the distances between the lines here, the substrate's included, that compare with one. A shift is this line less the other, so that a positive one is a higher binding energy. Its initial-state part is the change in the depth of the shell's Kohn–Sham level without a hole, and its final-state part is the rest, which is negative where the hole is better screened. Satellites, multiplets and vibrations are left out.", "method": "Plane-wave PAW DFT in VASP 6.6.1, in r²SCAN, HSE06 and PBEsol, all on that one structure, with a cutoff of 450 eV, real-space projectors, Gaussian smearing of 0.05 eV, the Γ point, and the Coulomb kernel cut off across the vacuum. The PAW files are O, Si_GW, H and C. Each energy is the difference of two self-consistent total energies, with and without the hole (ΔSCF). The hole is spherical and has no spin, and the rest of the core is frozen. The runs have no spin. The electron leaves the slab. Our own classical correction turns the thin slab, with a hole in every cell, into a thick solid with one hole. It treats the hole as a charge in a layered dielectric (after Komsa and Pasquarello, Phys. Rev. Lett. 110, 095505, 2013), whose permittivity is the slab's own answer to a field in r²SCAN. With a hole the bands' fillings are held, with few or no empty bands, so VASP's warnings of too few bands and of their order are expected. The energy is minimised until a step gains under 3 meV, or for at most 16 steps (twice, if those still gain over 30), in PBEsol from the ground state's orbitals, and then in each other functional from the last one's. That aims at the state which grows out of the ground state, though where the hole pulls an empty level down, electrons can drift into it. Charges are Bader's, from critic2, and count the hole's own. They're only a rough guide to a shift, since a hole makes its atom's basin swell, and the border between two atoms of one element moves easily. So a species' gain of Bader electrons overstates what the hole draws from the slab, most of all where its atom is bonded to the surface. A bond here is a distance within about 0.4 Å of the sum of two covalent radii.", "scale": "The calculation gives only differences, so each functional is made to match one measured line of each element, which no shift depends on: O 1s at 539.9 eV in H2O gas (as given by Ozaki et al., 2016); C 1s at 290.84 eV in CH4 gas (as given by Wang and Chong, 2025); Si 2p3/2 at 107.1 eV in SiH4 gas (our estimate from the 107.3 eV that Ozaki et al., 2016 give for Si 2p, which we take for the doublet's centre).", "known_errors": "Our lab check was on OH, water and small molecules on oxides, half of them on TiO₂. r²SCAN missed 14 measured shifts between two lines of one element in one sample by 0.30 eV on average, or 11% of their mean size (HSE06 by 0.31 eV and PBEsol by 0.29 eV), and by 1.1 at most, and had the right sign in 14 of the 14 of 0.2 eV or more. It missed 4 distances between lines of unlike elements by 0.34 eV on average, or 0.16% (HSE06 by 0.26 eV and PBEsol by 0.53 eV), and by 0.5 at most. That met our own marks. It had no case like this one, with such a species on this sort of substrate, so these values' errors may be larger. On the molecules by which we chose the PAW files, r²SCAN's shifts differed on average from those of all-electron PySCF, whose whole core relaxes, by 0.03 eV for O (2%; 8 molecules; 0.05 eV in the final-state part alone), 0.05 eV for C (1%; 10 molecules; 0.03 eV in the final-state part alone) and 0.18 eV for Si (7%; 6 molecules; 0.11 eV in the final-state part alone). In tests on a few insulators and semiconductors, a line moved by 0.03 eV on average and 0.16 at most with the holes twice as far apart, at the same coverage (21 holes, in PBEsol); by 0.03 eV on average and 0.10 at most with a thicker slab (9 holes, in PBEsol); by 0.01 eV on average and 0.08 at most with a finer k-mesh (15 holes, in PBEsol); by 0.03 eV on average and 0.13 at most with a cutoff of 600 eV and exact projectors (9 holes, in r²SCAN). Between our thin slabs of one compound, the distance of the substrate's own lines from each other varies by up to about 0.4 eV (0.7 in SrTiO₃). No shift of a surface species from a free molecule was checked against measurements, and such a one also has the error of the face's vacuum level. The lines are for this coverage, and include the field of the species in the other cells. In three PBEsol tests outside metals, a quarter of the coverage moved a line by 0.14 to 0.37 eV, or 14 to 27% of the species' change to the vacuum level. A line also depends on its structure: bonds 0.02 Å shorter moved one molecule's Hf 4f by 0.22 eV.", "substrate": {"about": "Its own lines are of a hole on one atom near the clean slab's middle, which is only 7 Å under its outermost atoms, moved by their initial-state shifts to the mean of that element's atoms there.", "binding_energy_eV": {"Si 2p3/2": {"r²SCAN": 107.84, "HSE06": 107.87, "PBEsol": 107.58}, "O 1s": {"r²SCAN": 537.27, "HSE06": 537.23, "PBEsol": 537.22}}, "electronic_permittivity_in_the_slab's_middle_in_r²SCAN": 2.2, "change_of_the_vacuum_level_from_the_clean_face's_in_r²SCAN_eV": -0.08}, "lines": [{"line": "O 1s", "atom": "O1", "which_is": "O in HCOOH (which has no bond to the surface), bonded to C", "atoms_like_it_with_itself": 1, "bond_lengths_ang": {"C": [1.21]}, "hydrogen_bonds": ["accepted from O, 1.70 Å from the H"], "height_over_the_clean_face's_outermost_heavy_atom_ang": -1.9, "binding_energy_eV": {"r²SCAN": 537.51, "HSE06": 537.47, "PBEsol": 537.52}, "shifts": [{"from": "the substrate's own line", "eV": {"r²SCAN": 0.24, "HSE06": 0.25, "PBEsol": 0.3}, "initial-state_part_in_r²SCAN_eV": 0.1, "final-state_part_in_r²SCAN_eV": 0.14}, {"from": "free HCOOH's O bonded to C", "eV": {"r²SCAN": -1.37, "HSE06": -1.4, "PBEsol": -1.44}, "initial-state_part_in_r²SCAN_eV": -0.06, "final-state_part_in_r²SCAN_eV": -1.31}], "in_r²SCAN": {"bader_charge_without_and_with_the_hole_e": [-1.22, -0.68], "species'_gain_of_bader_electrons_with_the_hole": 0.11, "correction_for_the_hole's_images_already_included_eV": 2.16}}, {"line": "C 1s", "atom": "C2", "which_is": "C in HCOOH (which has no bond to the surface), bonded to H and 2 O", "atoms_like_it_with_itself": 1, "bond_lengths_ang": {"H": [1.1], "O": [1.21, 1.31]}, "height_over_the_clean_face's_outermost_heavy_atom_ang": -0.9, "doubt": "Its energy was slow to settle, probably as electrons drifted into a level that the hole pulls down. So every functional's value may include some or all of that transfer, and a measured line may be split, or lie higher. ", "binding_energy_eV": {"r²SCAN": 294.37, "HSE06": 294.62, "PBEsol": 294.17}, "shifts": [{"from": "free HCOOH's C bonded to H and 2 O", "eV": {"r²SCAN": -1.35, "HSE06": -1.3, "PBEsol": -1.42}, "initial-state_part_in_r²SCAN_eV": -0.02, "final-state_part_in_r²SCAN_eV": -1.33}], "in_r²SCAN": {"bader_charge_without_and_with_the_hole_e": [1.65, 0.52], "species'_gain_of_bader_electrons_with_the_hole": 0.17, "correction_for_the_hole's_images_already_included_eV": 2.18}}, {"line": "O 1s", "atom": "O3", "which_is": "O in HCOOH (which has no bond to the surface), bonded to H and C", "atoms_like_it_with_itself": 1, "bond_lengths_ang": {"H": [1.0], "C": [1.31]}, "hydrogen_bonds": ["donated to O, 1.67 Å from the H"], "height_over_the_clean_face's_outermost_heavy_atom_ang": -0.9, "binding_energy_eV": {"r²SCAN": 538.88, "HSE06": 538.87, "PBEsol": 538.83}, "shifts": [{"from": "the substrate's own line", "eV": {"r²SCAN": 1.61, "HSE06": 1.64, "PBEsol": 1.61}, "initial-state_part_in_r²SCAN_eV": 1.27, "final-state_part_in_r²SCAN_eV": 0.34}, {"from": "free HCOOH's O bonded to H and C", "eV": {"r²SCAN": -1.87, "HSE06": -1.88, "PBEsol": -1.94}, "initial-state_part_in_r²SCAN_eV": -0.51, "final-state_part_in_r²SCAN_eV": -1.36}], "in_r²SCAN": {"bader_charge_without_and_with_the_hole_e": [-1.24, -0.74], "species'_gain_of_bader_electrons_with_the_hole": 0.12, "correction_for_the_hole's_images_already_included_eV": 2.17}}], "agreement_of_the_functionals": {"shifts_whose_sign_they_agree_on": 5, "shifts_whose_sign_they_disagree_on": 0, "their_mean_span": "0.07 eV, or 5% of the shifts' mean size"}, "clean_face's_top_atoms'_binding_energies_in_r²SCAN_eV": ["C bonded to 3 H and Si, 0.0 Å deep: 289.00", "O bonded to H and Si, 3.3 Å deep: 537.76", "O bonded to 2 Si, 2.7 Å deep: 536.72", "C bonded to 3 H and Si, 0.8 Å deep: 288.84", "C bonded to 3 H and Si, 1.9 Å deep: 288.60"], "structure": {"about": "In Å, with z along the outward normal. The atoms with lines are numbered, and the rest of the species and the slab's nearest atoms follow.", "cell_ang": [[12.857, 0.0, 0.0], [-2.052, 12.692, 0.0], [0.0, 0.0, 23.0]], "atoms": ["O1 0.00 0.00 0.00", "C2 -0.37 0.57 1.00", "O3 -1.29 1.51 1.03", "H -1.55 1.72 0.09", "H 0.01 0.34 2.01", "O -1.90 2.25 -1.45", "H 1.29 -0.70 -0.86", "H -2.22 3.16 -1.42", "H 0.56 3.14 1.97", "H -1.10 -2.29 0.73", "O 2.03 -1.12 -1.34", "H 2.67 0.01 1.53", "H -1.71 4.20 1.74", "H 2.06 2.29 2.36", "H -3.16 -0.56 -0.58", "H -1.90 -1.94 2.26", "O -1.04 0.17 -2.83", "Si -1.87 1.54 -2.94", "H 3.00 0.81 0.00", "H -3.87 -0.25 1.01", "C 1.64 3.25 2.07", "C -1.87 -2.64 1.42", "C -3.92 -0.90 0.13", "O 1.91 2.90 -0.75"]}, "run_times": ["the ground state of a slab in VASP, in PBEsol and then r²SCAN and then HSE06, with its answer to a field (165 atoms): 1,544 s on 16 vCPUs (Intel Xeon).", "a core hole of a slab in VASP, in PBEsol and then r²SCAN and then HSE06, 3 runs (165 atoms): 902 to 1,208 s each on 16 vCPUs (AMD EPYC, Intel Xeon)."]}